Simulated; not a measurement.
{"formula": "RhAu5Zn6", "space_group": "Immm", "property": "optical response and colour of a metal", "method": {"name": "r²SCAN", "program": "dft", "known_error": "In our tests on 21 metals, its reflectance near 633 nm missed the measured one by 4 percentage points in the median, but by 19 to 28 in copper, TiN and AuAl₂, and in an earlier test by 38 in VN."}, "notes": ["The spectrum is that of independent particles, without local fields or spin–orbit coupling. The free electrons' damping isn't calculated, but taken as 0.1 eV. The transitions between bands are smeared by 0.1 eV, and their lifetimes, which would smooth peaks and dips, are left out.", "A reflectance is a flat surface's at normal incidence, and the colour is that of its mirror reflection in daylight. They and ε are means over polarisations. The film is free-standing and has that mean ε, and the sunlight is AM1.5G. The sphere is far smaller than the wavelength, and a value for a range is a mean over photon energy.", "r²SCAN puts the filled d bands of Au too high, so any transitions from them begin too low, in a true metal by some tenths of an eV.", "The lowest plasmon is taken as the first energy at which ε₁ rises through zero with an ε₂ under 2, or under 5 if that zero is sharp."], "structure": {"cell": {"a": 4.464, "b": 6.068, "c": 13.473}, "sites": [["Rh", "2a", 0, 0, 0], ["Au", "2d", 0.5, 0, 0.5], ["Au", "4i", 0, 0, 0.3312], ["Au", "4j", 0.5, 0, 0.1689], ["Zn", "4h", 0, 0.2627, 0.5], ["Zn", "8l", 0, 0.244, 0.1608]], "relaxed_in": "r²SCAN", "starting_structure": "a calculated one from the Alexandria database"}, "values": {"unscreened_plasma_energy_of_free_electrons_eV": 7.0, "least_unscreened_plasma_energy_over_polarisations_eV": 6.34, "polarisation_of_plasmon_and_onset": "along b", "lowest_plasmon_eV": null, "interband_onset_eV": null, "reflectance_percent": {"450 nm": 57, "550 nm": 60, "633 nm": 73, "650 nm": 75}, "permittivity_at_633_nm": {"ε1": -12, "ε2": 9.5}, "interband_ε2": {"0.5 eV": 121, "0.75 eV": 57, "1 eV": 28, "1.25 eV": 16, "1.5 eV": 11, "2 eV": 9.0, "3 eV": 9.4, "5 eV": 5.5}, "plasmonic_quality_−ε1/ε2_at_633_nm": 1.3, "colour_CIELAB": {"L*": 83, "a*": 6, "b*": 5, "C*": 8}, "sunlight_absorbed_by_an_opaque_piece_percent": 24, "daylight_through_a_10_nm_film_percent": 35, "width_of_hyperbolic_range_eV": 0.0, "absorption_of_a_small_sphere_in_water_um2_per_um3": {"400 to 700 nm": 21, "700 to 1350 nm": 2.2}, "mean_interband_ε2_from_800_to_2500_nm": 40}, "ground_state": {"method": "r²SCAN", "program": "dft", "energy_above_hull_meV_per_atom": 29, "magnetic_order": "none"}, "notes_on_the_results": {"notes": ["The free electrons' plasma energy is 7.00 eV (7.3 along a, 7.3 along b and 6.3 along c). The plasmon is given for light polarised along b, where the crystal conducts best. That polarisation's ε₁ first rises through zero at 7.44 eV, but with an ε₂ of 3.3 that is too damped to count as a plasmon. With such a loss a zero counts only if its width is under a fifth of its energy, and this one's width is 5.17 eV. That polarisation has no plasmon up to 23 eV.", "Up to 8 eV, the mean ε₂ of the transitions between bands has a local peak of 11 at 2.6 eV. For light polarised along b, the ε₂ of the transitions between bands is already over 1 at 0.3 eV, the lowest energy that is looked at, so no onset is given.", "At 633 nm, depending on the polarisation, it reflects 75% along a, 69% along b and 75% along c, a contrast of 6 points.", "The absorption of a small sphere of it in water has no strong, clear peak between 0.5 and 5 eV, but rises to 81 μm² per μm³ by 5 eV. The sphere's plasmon needs ε₁ near −3.5 and a small ε₂.", "From 7.30 eV to 7.43 eV, ε₁ is negative for one polarisation and positive for another. But to count as hyperbolic it has to be larger in size than ε₂ in both, and no such range is 0.05 eV wide. Within that stretch it comes nearest at 7.36 eV, where ε is −0.03 + 3.3i along a, −0.09 + 3.4i along b and 0.08 + 3.2i along c."]}, "run_times": {"this_property": ["r²SCAN single point with independent-particle optics (12 atoms, 320 k-points, 160-point k-mesh for the optics, 156 bands, k·p interpolation between the k-points): 2.5 min on 4 vCPUs (AMD EPYC)."]}}